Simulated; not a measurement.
{"formula": "K5SbO4F2", "space_group": "Amm2", "property": "orbital make-up of the electronic states", "method": {"name": "r²SCAN, with Löwdin's projections of the states", "program": "our DFT code", "known_error": "In our tests on 61 crystals, our DFT code and VASP agreed within 0.05 eV on a centre and 1 point on a share nine times in ten, but another choice of orbitals often changes a share by 10 to 60% of itself, and typically moves a centre by 0.1 eV, or by 0.3 for an early metal's d and 0.7 for a metal's p."}, "notes": ["Our DFT code projects the states on free atoms' orbitals, made orthogonal by Löwdin's method, and our own script averages over energy, so counts and shares are approximate.", "A shell's centre is the mean energy of the middle 80% of its filled states, over all its element's atoms, and its marks are the means around their 10% and 90% points. Its count includes its share of the bonds, so a formally empty shell has one too.", "What a shell has below the lowest energy that is counted, as in the 2s bands of N, O and F, is left out, so its count can be short.", "Energies are from the valence-band top, and states are counted down to −12 eV, or −17 for K 3p and Sb 5s. A shell may have gaps between its marks, so its centre is a mean and needn't be a level. Weight in a distant band can pull a mark far out, and the centre too.", "The shares of the highest filled and the lowest empty state are means over any states that are degenerate with them. Those within 0.3 eV can differ, since a flatter band nearby can outweigh that state.", "These states are calculated without spin–orbit coupling, which would split Sb 5p.", "The remaining notes are on the crystal's structure and ground state.", "The gap in r²SCAN is typically 20 to 30% too narrow, by our tests."], "caution": "Some of these results are doubtful; see the notes after them.", "values": {"filled_shells": {"K 3p": {"electrons_per_atom": 6.0, "centre_eV": -11.3, "lower_mark_eV": -11.6, "upper_mark_eV": -11.1}, "Sb 5s": {"electrons_per_atom": 0.7, "centre_eV": -5.96, "lower_mark_eV": -6.0, "upper_mark_eV": -5.9}, "Sb 5p": {"electrons_per_atom": 1.2, "centre_eV": -2.62, "lower_mark_eV": -2.8, "upper_mark_eV": -2.2}, "O 2p": {"electrons_per_atom": 5.2, "centre_eV": -0.9, "lower_mark_eV": -3.3, "upper_mark_eV": -0.1}, "F 2p": {"electrons_per_atom": 5.8, "centre_eV": -1.62, "lower_mark_eV": -1.8, "upper_mark_eV": -1.3}}, "shares_within_0.3_eV_of_the_valence_band_top_percent": {"O 2p": 97, "the rest": 3}, "shares_within_0.3_eV_of_the_conduction_band_bottom_percent": {"O 2p": 20, "Sb 5s": 12, "the rest": 67}, "shares_of_the_highest_filled_state_percent": {"O 2p": 97, "the rest": 3}, "shares_of_the_lowest_empty_state_percent": {"O 2p": 17, "Sb 5s": 11, "the rest": 72}}, "structure": {"cell": {"a": 7.67, "b": 10.046, "c": 6.266}, "sites": [["K", "2a", 0, 0, 0], ["K", "8f", 0.2565, 0.186, 0.4917], ["Sb", "2b", 0.5, 0, 0.0019], ["O", "4c", 0.3016, 0, 0.1798], ["O", "4e", 0.5, 0.1511, 0.8222], ["F", "4d", 0, 0.207, 0.7585]], "relaxed_in": "r²SCAN", "starting_structure": "a calculated one from the Alexandria database"}, "ground_state": {"method": "r²SCAN", "program": "our DFT code", "energy_above_hull_meV_per_atom": 30, "magnetic_order": "none"}, "notes_on_the_results": {"notes": ["The highest energy at which K 3p holds most of the states is −10.98 eV, and the next band begins 4.90 eV above that.", "The rest of the states lies in shells that aren't named, such as most elements' outer s, or in no orbital, as between the atoms. At the conduction-band bottom it is so large that the named shells are a poor description. Most metals' empty p shells aren't projected on, so their neighbours' counts and shares take in part of that weight."]}, "run_times": {"this_property": ["Our DFT code, r²SCAN single point with density of states (12 atoms, 100 k-points, 968-point k-mesh for the density of states): 43 s on 16 vCPUs (Intel Xeon)."]}}